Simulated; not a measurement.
{"formula": "YAgAs2", "space_group": "Pnma", "property": "relaxed structure and formation energy", "method": {"name": "r²SCAN", "program": "dft", "known_error": "On compounds other than oxides and halides in our tests, it missed measured formation enthalpies by 0.06 eV per atom and volumes by 1.6% on average. Its competing phases and elements may have used any of our builds. Put on one zero, their energies agreed within 0.13 meV per atom in nine of ten, but about one magnetic run in fifty ended in another state."}, "notes": ["A learned potential took the relaxation's first steps, and DFT finished it. No distortion of lower symmetry was looked for, except any that an order of spins or orbitals brings, so the crystal may be unstable against one.", "The hull is built from a list of measured and predicted phases of these elements, in the same method. Most of those were relaxed by a learned potential and then loosely by DFT, which in a few left the potential's cell as it was.", "In our tests the cohesive energies of 22 transition metals missed by 0.4 eV per atom on average, and a compound carries its elements' errors in proportion.", "The states at the Fermi level are averaged over about 0.1 eV.", "A label such as As1 counts that element's sites, in the structure's order.", "The formation energy is relative to hcp Y (ferromagnetic in r²SCAN, unlike the real metal; the moments lower that metal by about 40 meV per Y atom), fcc Ag and black As (not its usual form)."], "structure": {"cell": {"a": 21.078, "b": 3.95, "c": 3.969}, "sites": [["Y", "4c", 0.1133, 0.25, 0.2327], ["Ag", "4c", 0.25, 0.25, 0.7316], ["As", "4c", 0.0015, 0.25, 0.7078], ["As", "4c", 0.3427, 0.25, 0.2323]], "relaxed_in": "r²SCAN", "before_relaxation": {"source": "a guess, made by putting other elements into another crystal's structure, and relaxing or resizing it with learned potentials", "space_group": "Pnma", "cell": {"a": 20.899, "b": 3.967, "c": 3.983}, "sites": [["Y", "4c", 0.1129, 0.25, 0.224], ["Ag", "4c", 0.2497, 0.25, 0.7287], ["As", "4c", 0.0018, 0.25, 0.7089], ["As", "4c", 0.3425, 0.25, 0.227]]}}, "values": {"formation_energy_eV_per_atom": -0.864, "energy_above_hull_meV_per_atom": 44, "cohesive_energy_eV_per_atom": 4.05, "band_gap_eV": 0.0, "states_at_fermi_level_per_eV_per_atom": 0.12, "unenhanced_sommerfeld_coefficient_mJ_per_K2_per_mol_of_atoms": 0.28, "density_g_per_cm3": 6.97, "volume_Å3_per_atom": 20.66, "magnetic_order": "none", "dimensions_of_bonding": 3, "is_polar": false, "nearest_neighbours_Å": {"As–As": 2.57, "Ag–As": 2.78, "Y–As": 2.95}, "neighbours": {"Y": "8 As at 2.95 to 3.15 Å and 4 Ag (2 at 3.49 and 2 at 3.50 Å)", "Ag": "4 As (3 at 2.78 and 1 at 2.79 Å), 4 Ag at 2.80 Å and 4 Y (2 at 3.49 and 2 at 3.50 Å) [AgAs₄ tetrahedron, angles 91 to 120°]", "As1": "4 As (2 at 2.57 and 2 at 3.05 Å, the nearest two 100° apart) and 4 Y (1 at 3.02, 2 at 3.13 and 1 at 3.15 Å)", "As2": "4 Ag (3 at 2.78 and 1 at 2.79 Å) and 4 Y at 2.95 Å"}, "shortest_distances_of_other_pairs_Å": {"Y–Y": 3.95}, "lowest_mixture_of_other_formulas": [{"formula": "YAs", "space_group": "Fm-3m", "share_of_atoms": 0.5, "formation_energy_eV_per_atom": -1.816, "structure_is_from": "the Materials Project"}, {"formula": "Ag", "share_of_atoms": 0.25}, {"formula": "As", "share_of_atoms": 0.25}], "energy_above_that_mixture_meV_per_atom": 44}, "notes_on_the_results": {"notes": ["Through its 8 As, Y shares faces with 4 Y, edges with 4 Y and 4 Ag, and corners with 4 Y and 8 Ag. Through its 4 As, Ag shares edges with 4 Y and 4 Ag, and corners with 8 Y and 4 Ag (Ag–As–Ag 91°).", "Another structure of this formula, one built by analogy with a form of CeAgAs₂, in space group Cmce, lies 1 meV per atom above the crystal, which counts as a tie, and has nearly the same volume.", "The relaxed crystal is itself among the listed phases, one built by analogy with a form of SmAgAs₂.", "No lower state came from starting with parallel spins.", "Its electrons could fill whole bands, but these overlap the next by at least 0.72 eV."]}, "run_times": {"relaxation_and_ground_state": ["The learned potential PET-MAD, first guess at the structure, which DFT may not use (16 atoms): 16 s on 4 vCPUs (AMD EPYC).", "r²SCAN single point, 2 runs (16 atoms): 20 s (98 k-points, light settings) and 24 s (30 k-points, spin-polarised) on 4 vCPUs (AMD EPYC).", "r²SCAN single point, 3 runs (16 atoms): from 11 s (98 k-points, spin-polarised, light settings) to 15 s (280 k-points) on 16 vCPUs (AMD EPYC), summing to 37 s.", "r²SCAN relaxation (16 atoms, 128 k-points, 6 steps): 23 s on 16 vCPUs (AMD EPYC).", "r²SCAN single point with band energies, 4 runs (16 atoms, 144 k-points): from 15 s (bands at 30 k-points) to 36 s (bands at 435 k-points) on 16 vCPUs (AMD EPYC), summing to 92 s.", "Together these used 45 vCPU-minutes."]}}